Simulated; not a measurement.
{"formula": "MnCuAu2", "space_group": "P4/mmm", "property": "Bader charges", "method": {"name": "r²SCAN, with Bader's analysis of the density", "program": "our DFT code", "known_error": "In our tests on over 100 crystals, our DFT code's and VASP's mean charges of an element differed by 0.01 e in the median, and by about 0.3 e at most, in perchlorates, where our DFT code's match a calculation with all the electrons."}, "notes": ["A Bader charge is not an oxidation state: in a salt it's usually smaller, and in an alloy it also counts how the atoms share the space.", "Our own script averages the atoms' charges, and gives any maximum of the density on a bond between two like atoms of a non-metal or metalloid to those atoms.", "Electrons between the atoms, as in an electride, count as an atom's unless the density has a maximum there.", "The values leave out spin–orbit coupling.", "The remaining notes are on the crystal's structure and ground state.", "r²SCAN can give a metal moments that are too large, or that the real one lacks, and can choose the wrong order."], "structure": {"cell": {"a": 3.221, "c": 5.971}, "sites": [["Mn", "1a", 0, 0, 0], ["Cu", "1b", 0, 0, 0.5], ["Au", "2h", 0.5, 0.5, 0.2588]], "relaxed_in": "r²SCAN", "starting_structure": "a calculated one from the Alexandria database"}, "values": {"mean_charges_e": {"Mn": 1.03, "Cu": 0.31, "Au": -0.67}, "mean_basin_volumes_Å3": {"Mn": 10.8, "Cu": 11.4, "Au": 19.9}}, "ground_state": {"method": "r²SCAN", "program": "our DFT code", "energy_above_hull_meV_per_atom": 23, "magnetic_order": "ferromagnetic"}, "run_times": {"this_property": ["Our DFT code, r²SCAN single point with Bader charges (4 atoms, 3,468 k-points, spin-polarised): 2.1 min on 4 vCPUs (Intel Xeon)."]}}